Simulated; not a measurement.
{"formula": "CeB2C", "space_group": "R-3m", "property": "magnetic moments under pressure", "method": {"name": "r²SCAN, from cells of slightly less and more volume with the shape and atoms relaxed, at 0 K", "program": "dft", "known_error": "In our tests of r²SCAN on three strongly magnetic metals, the net moment's fall with pressure was within 12% of the measured one in two of them, but three times too small in YFe₂, and in 29 crystals whose d ln m/d ln V was 1 or more, another meta-GGA found no magnetic order in half, and typically differed by a factor of two in the rest."}, "notes": ["The remaining notes are on the crystal's structure and ground state.", "r²SCAN leaves the 4f electron of trivalent Ce at the Fermi level, which can make an insulator a metal. A partly filled 4f shell has several states in r²SCAN, and a calculation can end in one that is up to 0.1 eV per atom above the lowest.", "r²SCAN can give a metal moments that are too large, or that the real one lacks, and can choose the wrong order."], "caution": "The crystal's structure or ground state is in some doubt; see the notes after the results.", "structure": {"cell": {"a": 6.617, "c": 11.304}, "sites": [["Ce", "3a", 0, 0, 0], ["Ce", "6c", 0, 0, 0.3126], ["B", "18g", 0.2754, 0, 0.5], ["C", "9d", 0.5, 0, 0.5]], "relaxed_in": "r²SCAN", "starting_structure": "a measured one from the Crystallography Open Database"}, "values": {"log_moment_slope_with_log_volume": 4.59, "hydrostatic_bulk_modulus_GPa": 154}, "ground_state": {"method": "r²SCAN", "program": "dft", "energy_above_hull_meV_per_atom": 0, "magnetic_order": "antiferromagnetic"}, "notes_on_the_results": {"notes": ["With 2% less and more volume (steps of 0.02 in ln V), and the shape and atoms relaxed, in the same magnetic order, the pressure changes by +3.22 and −2.96 GPa, which is a bulk modulus of 154 GPa. Each 1% of volume changes a by 0.28% and c by 0.44%.", "The integral of the spin density's size, which is 0.07 μB per atom, changes by −9.21% when squeezed and by +9.16% when stretched, so d ln m/d ln V is 4.59.", "The remaining notes are on the crystal's structure and ground state.", "Learned potentials relaxed some other structures of this formula and put them higher, and DFT didn't calculate them, so one may still be lower."]}, "run_times": {"this_property": ["r²SCAN relaxation in a fixed cell, 5 runs (24 atoms, 320 k-points, spin-polarised): from 45 s (1 step) to 2.2 min (5 steps) on 16 vCPUs (AMD EPYC), summing to 7.1 min."]}}